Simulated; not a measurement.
{"formula": "Rb2LiNpS4", "space_group": "P2/m", "property": "relaxed structure and formation energy", "method": {"name": "r²SCAN+rVV10", "program": "dft", "known_error": "On compounds of Pa to Cm in our tests, with or without rVV10, it missed over 50 measured formation enthalpies by 0.07 to 0.08 eV per atom and 147 volumes by 2.2% on average."}, "notes": ["A learned potential took the relaxation's first steps, and DFT finished it. No distortion of lower symmetry was looked for, except any that an order of spins or orbitals brings, so the crystal may be unstable against one.", "The values with spin–orbit coupling rest on a further run, with no atom moved and the spins started along c. All the others leave it out. With Pa to Cm we haven't tested the coupling's effect on the formation energy against measurement, and it can differ much between functionals and between programs.", "The hull is built from a list of measured and predicted phases of these elements, in the same method. Most of those were relaxed by a learned potential and then loosely by DFT, which in a few left the potential's cell as it was.", "In our tests the cohesive energies of Th to Cm missed by up to 1 eV per atom.", "A label such as Rb1 counts that element's sites, in the structure's order.", "The formation energy is relative to bcc Rb, bcc Li, α-Np and orthorhombic S₈.", "Our list of phases has no other structure of this formula, so none was compared.", "A partly filled 5f shell has several states in r²SCAN, and a calculation can end in one that is up to 0.1 eV per atom above the lowest, with another gap and another ranking of the magnetic orders.", "The moments on neptunium are the spins alone, without the orbital moment, which opposes the spin and is usually as large or larger. The real moments on neptunium, and their order, may be quite different, or they may vanish.", "Neptunium has no stable isotope, so this crystal is radioactive.", "With spin–orbit coupling a gap in r²SCAN+rVV10 is usually too narrow, so it needn't be nearer the real one than the gap without.", "r²SCAN+rVV10 can choose the wrong magnetic order, or give one to a crystal that really has none."], "values": {"formation_energy_eV_per_atom": -1.508, "energy_above_hull_meV_per_atom": 99, "cohesive_energy_eV_per_atom": 4.07, "band_gap_eV": 0.86, "gap_is_direct": false, "least_direct_gap_eV": 0.87, "density_g_per_cm3": 4.39, "volume_Å3_per_atom": 25.69, "magnetic_order": "antiferromagnetic", "kind_of_order_is_decided_in_this_method": true, "net_moment_μB_per_formula_unit": 0.0, "formation_energy_with_spin_orbit_eV_per_atom": -1.517, "band_gap_with_spin_orbit_eV": 0.75, "dimensions_of_bonding": 3, "is_polar": false, "nearest_neighbours_Å": {"Np–S": 2.5, "Li–S": 2.67, "Rb–S": 3.22}, "neighbours": {"Rb1": "6 S (4 at 3.30 and 2 at 3.37 Å) [RbS₆ octahedron, angles 75 to 105°]", "Rb2": "6 S (2 at 3.22 and 4 at 3.25 Å)", "Li": "6 S (2 at 2.67 and 4 at 2.79 Å) [LiS₆ octahedron, angles 83 to 97°]", "Np": "6 S (2 at 2.50 and 4 at 2.71 Å) [NpS₆ octahedron, angles 82 to 98°]", "S1": "1 Np at 2.50 Å, 2 Li at 2.79 Å and 3 Rb (2 at 3.25 and 1 at 3.37 Å)", "S2": "1 Li at 2.67 Å, 2 Np at 2.71 Å and 3 Rb (1 at 3.22 and 2 at 3.30 Å)"}, "shortest_distances_of_other_pairs_Å": {"Rb–Rb": 3.91, "Li–Np": 3.91}, "lowest_mixture_of_other_formulas": [{"formula": "RbLiNpS3", "space_group": "Cmcm", "share_of_atoms": 0.375, "formation_energy_eV_per_atom": -1.751, "structure_is_from": "OQMD"}, {"formula": "Rb2Li2NpS4", "space_group": "C2/m", "share_of_atoms": 0.281, "formation_energy_eV_per_atom": -1.684, "structure_is_from": "Alexandria"}, {"formula": "Rb2NpS3", "space_group": "C2/m", "share_of_atoms": 0.188, "formation_energy_eV_per_atom": -1.73, "structure_is_from": "Alexandria"}, {"formula": "Rb2S3", "space_group": "Cmc2_1", "share_of_atoms": 0.156, "formation_energy_eV_per_atom": -0.976, "structure_is_from": "the Materials Project"}], "energy_above_that_mixture_meV_per_atom": 99}, "structure": {"cell": {"a": 6.665, "b": 4.093, "c": 7.873, "beta": 106.92}, "sites": [["Rb", "1a", 0, 0, 0], ["Rb", "1e", 0.5, 0.5, 0], ["Li", "1f", 0, 0.5, 0.5], ["Np", "1g", 0.5, 0, 0.5], ["S", "2m", 0.2539, 0, 0.6873], ["S", "2n", 0.2744, 0.5, 0.311]], "relaxed_in": "r²SCAN+rVV10", "before_relaxation": {"source": "a calculated one from the Alexandria database", "space_group": "P2/m", "cell": {"a": 6.848, "b": 4.105, "c": 7.906, "beta": 106.97}, "sites": [["Rb", "1a", 0, 0, 0], ["Rb", "1e", 0.5, 0.5, 0], ["Li", "1f", 0, 0.5, 0.5], ["Np", "1g", 0.5, 0, 0.5], ["S", "2m", 0.2544, 0, 0.6846], ["S", "2n", 0.2821, 0.5, 0.3145]]}}, "notes_on_the_results": {"notes": ["Through its 6 S, Li shares edges with 2 Li and 4 Np. Through its 6 S, Np shares edges with 4 Li and 2 Np. That count leaves out Rb.", "Its gap is called direct or indirect in the zone of the magnetic cell, which is twice as large as the crystal's primitive cell and folds its bands. r²SCAN puts the filled 5f levels of neptunium too high and the empty ones too low, so the real gap may be much wider than r²SCAN's."]}, "run_times": {"relaxation_and_ground_state": ["The learned potential PET-OMat, first guess at the structure, which DFT may not use (8 atoms): 10 s on 4 vCPUs (AMD EPYC).", "r²SCAN+rVV10 single point, 10 runs (8 atoms): from 15 s (60 k-points, light settings) to 1.9 min (72 k-points, spin-polarised, light settings) on 4 vCPUs (Intel Xeon), summing to 8.2 min.", "r²SCAN+rVV10 single point, 13 runs (spin-polarised): from 25 s (16 atoms, 30 k-points, light settings) to 66 s (32 atoms, 20 k-points, light settings) on 16 vCPUs (Intel Xeon), summing to 9.0 min.", "r²SCAN+rVV10 relaxation (8 atoms, 96 k-points, spin-polarised, 7 steps): 1.8 min on 16 vCPUs (AMD EPYC).", "r²SCAN+rVV10 single point with band energies, 3 runs (16 atoms, spin-polarised): from 36 s (36 k-points, bands at 10 k-points) to 74 s (100 k-points, bands at 115 k-points) on 16 vCPUs (Intel Xeon), summing to 2.7 min.", "r²SCAN+rVV10+SOC single point with band energies, 2 runs (16 atoms, 36 k-points): 3.1 min (bands at 10 k-points) and 24 min (with a search for the band edges over many further k-points) on 16 vCPUs (Intel Xeon).", "Together these used 11 vCPU-hours."]}}